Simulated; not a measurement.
{"material": "amorphous SiO₂/largely crystalline HfO₂ with an oxide layer of 75% Li and 25% Th", "family": "dipole layers between amorphous silica and largely crystalline hafnia", "design": {"dopant": "Th", "codopant": "Li", "share": 75}, "added_cations_1e14_per_cm2": {"Li": 5.44, "Th": 1.81}, "method": "Learned potentials made this structure. NEP89 quenched the two films, and PET-MAD relaxed them, and then, with every mass set to 25 u, melted the middle of the stack at 5000 K, held it at 3200 K for 4.5 ps, cooled it to 1400 K in 9 ps and then to 100 K, and relaxed it. r²SCAN at 500 eV (PAW, Γ point, dipole correction) then relaxed it for up to 12 steps, towards 0.12 eV/Å. Atoms tagged 0 stayed where the potentials put them, and those tagged 2 moved as one body. The undoped stacks' and crystalline oxides' values were calculated beforehand in the DFT code, with the same PAW files. A threshold shift is the vacuum step of a blank, which is the same stack with a layer of HfO₂, less this stack's.", "check_against_measurements": "This method missed its check: for six elements, differences between mean shifts were 0.32 V off, where 0.25 was allowed and predicting no change gives 0.44. That supports a large change's direction, and not its size. The other quantities are unchecked. No measured shift was compared for Li. No measured shift was compared for Th.", "limits": "There is no silicon channel, gate metal or fixed charge, and the layer was put at the interface by hand. The potentials have no explicit long-range electrostatics. PET-MAD's energies favour large dipoles more than r²SCAN's do, so it probably exaggerates differences between layers. The slab's free faces can set its gap. The melt's height is fixed by an assumed volume for each oxide, which the added thickness mostly repeats.", "note": "This is one small glass. Its step scatters from glass to glass by 0.6 to 1.2 V, depending on the layer, so only the mean of many is a prediction. A state's shares are as the DFT code divides it among the atoms, and another division would give other shares.", "zero_of_the_shifts": "The blank only adds HfO₂ to HfO₂, which should shift nothing, yet its vacuum step lies 0.26 ± 0.05 V from that of the stack with no layer, for an unknown cause. So the zero of these shifts is unsure by about that much, and those from the blank were mostly more negative than the measured ones.", "threshold_shift_of_all_cells_V": {"mean": -0.895, "standard_error": 0.072, "cells": 128, "mean_from_the_stack_with_no_layer": -0.631}, "r2SCAN": {"vacuum_step_hafnia_less_silica_eV": 0.172, "slab_gap_eV": 4.114, "highest_filled_state_shares": {"Si": 0.0, "O": 0.95, "Hf": 0.05, "Th": 0.0, "Li": 0.0}, "lowest_empty_state_shares": {"Si": 0.16, "O": 0.6, "Hf": 0.15, "Th": 0.02, "Li": 0.08}, "threshold_shift_V": -2.313, "largest_force_left_eV_per_angstrom": 0.114, "dopants": {"Li": {"effective_coordination_number": 2.63, "oxygen_bond_angstrom": 1.89, "share_of_its_oxygens_on_Si": 0.92, "share_of_its_oxygens_on_Hf": 0.23}, "Th": {"effective_coordination_number": 6.73, "oxygen_bond_angstrom": 2.409, "share_of_its_oxygens_on_Si": 0.4, "share_of_its_oxygens_on_Hf": 0.87}}, "Si_O_Si_bridges": 39, "oxygens_on_one_Si": 18, "O_O_bonds": 0}, "structure_from_the_learned_potentials": {"cell_angstrom": [10.5, 10.5, 28.0], "elements": "Si Si O O O Si O Si Si O O Si O O Si O O O O O O Si O O Si Si Si Si O O O Si O O O O Si O Si O O O O O Si O O O Si O O Si O Si O O Si O O O Si O Si O O O O O Si O Si O Hf O Hf O O O O O O O O O Hf Hf Hf Hf O O O O O O O Hf Hf Hf O O O O O Hf Hf O O O O Hf O Hf O O O Hf O Hf Hf O Hf O O Hf O O O O Hf Hf Hf O Hf O O O O O Hf O Hf O O O Th O Li O Th O O O Li O Li Li Li O Li", "tags": "110100111011100001001011010000100110001000000011011111000101111100111011111111111121212121222112112221222221222212122122121212212121112121111222111111111111111", "positions_angstrom": [[1.263, 6.344, 14.019], [5.699, 7.563, 9.57], [6.332, 1.3, 5.247], [2.162, 5.463, 10.072], [5.314, 8.679, 8.455], [4.929, 1.329, 6.101], [0.638, 1.358, 11.443], [7.25, 3.776, 10.438], [7.582, 1.529, 12.388], [9.841, 3.925, 6.974], [5.683, 3.667, 10.372], [7.539, 5.279, 13.036], [0.416, 3.962, 11.327], [1.359, 10.039, 5.494], [8.41, 9.022, 7.441], [3.289, 8.158, 5.674], [5.456, 6.79, 6.47], [7.582, 5.166, 11.332], [3.045, 9.826, 7.687], [9.927, 9.384, 7.012], [4.533, 6.508, 10.066], [8.284, 3.799, 7.436], [2.693, 2.598, 10.694], [6.832, 2.135, 13.637], [10.483, 0.13, 6.139], [0.054, 9.176, 14.774], [7.74, 1.018, 6.022], [6.879, 6.454, 7.165], [4.402, 2.863, 6.181], [0.426, 1.409, 7.009], [9.056, 1.107, 12.965], [3.821, 6.833, 6.453], [3.861, 0.31, 5.411], [4.307, 4.836, 15.582], [0.483, 7.689, 14.345], [8.003, 7.577, 6.836], [0.567, 2.962, 7.4], [3.082, 6.84, 7.932], [1.115, 2.689, 10.542], [7.867, 2.301, 7.008], [8.279, 9.181, 9.033], [9.19, 0.723, 5.268], [6.716, 6.516, 8.784], [3.444, 5.372, 5.827], [4.472, 10.071, 8.46], [1.948, 3.514, 6.826], [8.718, 4.348, 13.609], [9.758, 9.531, 11.386], [2.856, 9.693, 6.057], [8.956, 9.198, 14.871], [7.943, 2.514, 11.164], [3.379, 5.798, 9.126], [6.009, 8.452, 10.911], [4.772, 10.348, 14.172], [8.104, 3.951, 9.028], [0.556, 2.949, 9.019], [3.469, 4.04, 6.776], [2.86, 6.525, 14.253], [7.447, 10.14, 6.803], [6.005, 4.678, 13.327], [3.877, 6.418, 15.49], [0.583, 10.268, 13.631], [0.772, 5.544, 10.985], [1.186, 6.083, 12.444], [3.98, 4.497, 8.281], [5.157, 0.792, 7.635], [10.216, 6.45, 10.242], [4.519, 10.495, 10.042], [10.284, 0.208, 12.252], [7.414, 4.981, 6.74], [5.399, 9.945, 11.32], [6.764, 0.287, 11.638], [7.492, 6.937, 18.32], [6.222, 9.763, 14.427], [7.79, 3.059, 17.865], [0.579, 5.161, 14.959], [6.078, 8.255, 19.204], [5.748, 6.118, 17.855], [7.829, 1.122, 17.601], [3.975, 2.45, 16.767], [3.072, 6.83, 16.878], [5.767, 3.026, 18.872], [2.369, 9.627, 22.744], [9.046, 8.485, 18.928], [2.367, 2.942, 21.219], [5.534, 3.238, 14.671], [5.866, 8.191, 21.224], [7.296, 8.133, 15.073], [4.117, 6.788, 20.738], [10.39, 0.321, 18.492], [9.368, 9.623, 22.749], [7.616, 9.31, 20.932], [2.366, 1.566, 22.691], [8.366, 5.125, 18.266], [9.335, 2.851, 19.149], [4.119, 0.277, 22.316], [0.508, 9.04, 18.086], [0.551, 2.185, 18.423], [2.367, 6.817, 22.694], [0.617, 9.31, 20.928], [0.62, 6.789, 20.737], [3.659, 9.875, 15.266], [0.617, 4.06, 20.926], [5.867, 2.943, 21.219], [7.618, 0.276, 22.317], [2.365, 4.375, 22.745], [7.616, 6.79, 20.738], [2.382, 2.474, 19.148], [4.116, 1.539, 20.735], [7.618, 5.526, 22.317], [0.62, 1.538, 20.733], [9.367, 2.942, 21.218], [0.323, 7.041, 17.46], [5.868, 4.371, 22.748], [6.956, 8.834, 17.08], [4.117, 5.526, 22.319], [7.618, 1.538, 20.734], [7.465, 10.056, 18.66], [0.618, 5.526, 22.316], [9.368, 6.813, 22.691], [9.775, 5.424, 16.756], [4.118, 4.061, 20.931], [0.664, 4.552, 17.985], [9.367, 8.192, 21.223], [3.277, 4.869, 18.63], [4.12, 9.313, 20.927], [9.367, 1.562, 22.687], [8.262, 6.778, 16.36], [2.368, 8.193, 21.221], [4.099, 1.507, 18.625], [0.618, 0.277, 22.315], [1.898, 2.235, 14.107], [4.825, 4.427, 17.597], [4.435, 1.488, 14.306], [5.867, 9.62, 22.753], [0.952, 1.985, 16.447], [9.368, 4.373, 22.746], [9.199, 3.457, 16.335], [2.692, 1.219, 15.74], [2.984, 0.13, 17.668], [1.797, 6.099, 18.567], [5.868, 1.561, 22.686], [7.618, 4.061, 20.929], [5.864, 6.812, 22.694], [10.336, 2.944, 14.442], [0.808, 9.558, 16.16], [4.214, 2.847, 9.753], [7.526, 6.808, 13.539], [4.443, 8.675, 17.563], [5.499, 0.084, 18.585], [6.469, 3.555, 16.332], [5.13, 7.448, 15.488], [5.15, 5.007, 11.576], [2.216, 8.208, 18.984], [8.066, 9.601, 10.711], [9.977, 8.347, 10.008], [8.533, 5.998, 9.863], [4.393, 10.018, 12.578], [2.642, 1.679, 12.413]]}, "structure_after_r2SCAN": {"cell_angstrom": [10.5, 10.5, 28.0], "elements": "Si Si O O O Si O Si Si O O Si O O Si O O O O O O Si O O Si Si Si Si O O O Si O O O O Si O Si O O O O O Si O O O Si O O Si O Si O O Si O O O Si O Si O O O O O Si O Si O Hf O Hf O O O O O O O O O Hf Hf Hf Hf O O O O O O O Hf Hf Hf O O O O O Hf Hf O O O O Hf O Hf O O O Hf O Hf Hf O Hf O O Hf O O O O Hf Hf Hf O Hf O O O O O Hf O Hf O O O Th O Li O Th O O O Li O Li Li Li O Li", "tags": "110100111011100001001011010000100110001000000011011111000101111100111011111111111121212121222112112221222221222212122122121212212121112121111222111111111111111", "positions_angstrom": [[1.355, 6.458, 13.847], [5.717, 7.571, 9.567], [6.332, 1.3, 5.247], [2.178, 5.459, 10.044], [5.314, 8.679, 8.455], [4.929, 1.329, 6.101], [0.603, 1.361, 11.278], [7.242, 3.8, 10.431], [7.608, 1.556, 12.378], [9.841, 3.925, 6.974], [5.678, 3.672, 10.355], [7.549, 5.39, 12.933], [0.48, 3.985, 11.332], [1.359, 10.039, 5.494], [8.41, 9.022, 7.441], [3.289, 8.158, 5.674], [5.456, 6.79, 6.47], [7.571, 5.224, 11.24], [3.045, 9.826, 7.687], [9.927, 9.384, 7.012], [4.545, 6.522, 10.061], [8.284, 3.799, 7.436], [2.731, 2.611, 10.643], [6.927, 2.221, 13.636], [10.483, 0.13, 6.139], [0.181, 9.295, 14.622], [7.74, 1.018, 6.022], [6.879, 6.454, 7.165], [4.402, 2.863, 6.181], [0.426, 1.409, 7.009], [9.095, 1.094, 12.874], [3.821, 6.833, 6.453], [3.861, 0.31, 5.411], [4.375, 5.022, 15.413], [0.641, 7.793, 14.318], [8.003, 7.577, 6.836], [0.567, 2.962, 7.4], [3.082, 6.84, 7.932], [1.154, 2.703, 10.52], [7.867, 2.301, 7.008], [8.279, 9.181, 9.033], [9.19, 0.723, 5.268], [6.716, 6.516, 8.784], [3.444, 5.372, 5.827], [4.472, 10.071, 8.46], [1.948, 3.514, 6.826], [8.771, 4.521, 13.496], [9.779, 9.501, 11.317], [2.856, 9.693, 6.057], [9.085, 9.31, 14.676], [7.96, 2.564, 11.167], [3.4, 5.803, 9.122], [6.061, 8.472, 10.883], [4.845, 10.434, 14.033], [8.104, 3.951, 9.028], [0.556, 2.949, 9.019], [3.469, 4.04, 6.776], [2.97, 6.608, 13.962], [7.447, 10.14, 6.803], [6.039, 4.752, 13.237], [3.962, 6.602, 15.242], [0.724, 10.307, 13.433], [0.756, 5.56, 10.891], [1.1, 6.268, 12.285], [3.98, 4.497, 8.281], [5.157, 0.792, 7.635], [10.209, 6.388, 10.055], [4.526, 10.508, 10.024], [10.318, 0.216, 12.128], [7.414, 4.981, 6.74], [5.429, 9.955, 11.281], [6.763, 0.342, 11.591], [7.616, 7.171, 18.096], [6.339, 9.96, 14.25], [7.888, 3.276, 17.657], [0.704, 5.261, 14.768], [6.214, 8.51, 18.956], [5.83, 6.41, 17.627], [7.919, 1.354, 17.327], [4.137, 2.596, 16.423], [3.131, 7.046, 16.598], [5.862, 3.275, 18.64], [2.494, 9.881, 22.481], [9.16, 8.717, 18.682], [2.492, 3.197, 20.955], [5.542, 3.322, 14.592], [5.991, 8.446, 20.961], [7.381, 8.289, 14.867], [4.242, 7.042, 20.475], [10.456, 0.55, 18.249], [9.494, 9.877, 22.486], [7.742, 9.564, 20.668], [2.491, 1.821, 22.428], [8.463, 5.347, 18.036], [9.46, 3.09, 18.904], [4.244, 0.531, 22.053], [0.618, 9.275, 17.897], [0.668, 2.411, 18.201], [2.492, 7.071, 22.43], [0.742, 9.564, 20.665], [0.745, 7.043, 20.474], [3.785, 9.996, 15.178], [0.742, 4.314, 20.662], [5.992, 3.198, 20.955], [7.743, 0.53, 22.054], [2.49, 4.629, 22.482], [7.741, 7.044, 20.475], [2.517, 2.735, 18.874], [4.241, 1.793, 20.471], [7.743, 5.781, 22.054], [0.745, 1.792, 20.47], [9.493, 3.196, 20.955], [0.386, 7.278, 17.249], [5.994, 4.625, 22.484], [7.071, 9.036, 16.833], [4.242, 5.781, 22.056], [7.744, 1.792, 20.471], [7.581, 10.284, 18.386], [0.743, 5.78, 22.053], [9.493, 7.068, 22.428], [9.873, 5.629, 16.52], [4.243, 4.315, 20.667], [0.767, 4.776, 17.741], [9.493, 8.446, 20.959], [3.374, 5.123, 18.4], [4.246, 9.567, 20.664], [9.492, 1.816, 22.424], [8.351, 6.963, 16.127], [2.494, 8.447, 20.958], [4.223, 1.742, 18.365], [0.743, 0.531, 22.051], [1.946, 2.331, 13.895], [4.947, 4.714, 17.4], [4.456, 1.557, 14.002], [5.992, 9.875, 22.489], [1.056, 2.187, 16.238], [9.493, 4.627, 22.482], [9.294, 3.656, 16.148], [2.74, 1.346, 15.527], [3.069, 0.352, 17.493], [1.879, 6.324, 18.324], [5.994, 1.815, 22.422], [7.743, 4.315, 20.665], [5.99, 7.066, 22.43], [10.385, 3.067, 14.262], [0.932, 9.8, 15.968], [4.247, 2.83, 9.704], [7.54, 6.948, 13.338], [4.532, 8.876, 17.372], [5.618, 0.322, 18.316], [6.568, 3.801, 16.144], [5.218, 7.621, 15.227], [5.14, 5.034, 11.551], [2.353, 8.433, 18.737], [8.066, 9.545, 10.738], [9.975, 8.315, 9.938], [8.509, 5.982, 9.774], [4.401, 9.938, 12.511], [2.891, 1.78, 12.361]]}, "run_times": ["melt and quench of 2 cells with the learned potential PET-MAD, 64 runs (159 atoms): 2,558 to 6,768 s each on 4 vCPUs (AMD EPYC, Intel Xeon).", "r²SCAN relaxation, 128 runs (159 atoms): 116 to 1,027 s each on 16 vCPUs (AMD EPYC, Intel Xeon).", "HSE06 single point, 4 runs (159 atoms): 545 to 753 s each on 16 vCPUs (Intel Xeon)."]}